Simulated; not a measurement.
{"formula": "AgMnSe2", "space_group": "R3m", "property": "phonon spectrum", "method": {"name": "harmonic phonons by finite displacements in r²SCAN", "program": "The DFT code for the forces and phonopy 4.13 for the interpolation, with our own scripts for the force constants and sums", "known_error": "In our tests on crystals that r²SCAN makes magnetic metals, the highest optical frequency at Γ, without any longitudinal shift, was typically 4% from the measured one and at worst 19% (12 crystals), but it gave a stable ferromagnet (hcp Co) a large imaginary mode in two programs."}, "notes": ["The force constants are from frozen waves at 4 distinct wavevectors, on a superlattice that is at least 7 Å across. The softest waves were calculated again with more k-points.", "The electrons are smeared by 0.15 eV, which weakens any anomaly that comes from the Fermi surface.", "The sums over the modes are given whether or not the crystal survives to each temperature, and leave out anharmonicity, thermal expansion, the electrons' part and the spins' part.", "The k-points can move a metal's low modes far: in our tests a denser mesh raised one by half in one metal, and made a large imaginary one real in another.", "An instability that the Fermi surface causes between the calculated wavevectors could be missed, as could a weak one to a uniform strain.", "The Debye temperature is that of a Debye spectrum with the same mean frequency, and can lie far from the usual one, which rests on the sound waves.", "Wavevectors q are in the reciprocal axes of the conventional cell.", "The remaining notes are on the crystal's structure and ground state.", "Without a U, r²SCAN can turn an insulating sulfide or selenide with moments into a metal, as r²SCAN did GaV₄S₈ in our tests, though most such metals had no gap in HSE06 either.", "r²SCAN can give a metal moments that are too large, or that the real one lacks, and can choose the wrong order."], "caution": "Some of these results are doubtful; see the notes after them.", "values": {"has_imaginary_modes": false, "highest_frequency_cm-1": 237, "optical_frequencies_at_gamma_cm-1": [43, 43, 111, 111, 147, 186, 199, 199, 234], "frequencies_at_zone_boundary_cm-1": {"q = (0, 0, 3/2)": [19, 19, 46, 46, 93, 102, 102, 106, 184, 200, 200, 237], "q = (0, 1/2, 1)": [25, 26, 70, 73, 89, 111, 126, 157, 175, 193, 195, 236], "q = (1/2, 0, 1/2)": [29, 31, 76, 78, 98, 117, 121, 142, 180, 192, 198, 232]}, "dispersion_cm-1": {"(ζ, 0, 0)": {"ζ = 0": [0, 0, 0, 43, 43, 111, 111, 147, 186, 199, 199, 234], "ζ = 3/8*": [26, 30, 65, 68, 99, 119, 128, 132, 188, 193, 195, 230], "ζ = 3/4*": [24, 27, 57, 59, 79, 113, 123, 144, 175, 196, 204, 227], "ζ = 9/8*": [14, 26, 44, 48, 76, 107, 108, 133, 180, 199, 204, 232], "ζ = 3/2": [25, 26, 70, 73, 89, 111, 126, 157, 175, 193, 195, 236]}, "(ζ, ζ, 0)": {"ζ = 0": [0, 0, 0, 43, 43, 111, 111, 147, 186, 199, 199, 234], "ζ = 1/6*": [22, 32, 51, 62, 94, 111, 129, 139, 185, 192, 205, 224], "ζ = 1/4*": [31, 35, 70, 86, 90, 121, 129, 141, 179, 190, 204, 226], "ζ = 1/3*": [31, 37, 64, 88, 103, 113, 140, 147, 169, 187, 208, 224], "ζ = 1/2": [25, 26, 70, 73, 89, 111, 126, 157, 175, 193, 195, 236]}, "(0, 0, ζ)": {"ζ = 0": [0, 0, 0, 43, 43, 111, 111, 147, 186, 199, 199, 234], "ζ = 3/8*": [7, 7, 27, 43, 43, 110, 110, 143, 186, 199, 199, 235], "ζ = 3/4*": [13, 13, 44, 44, 52, 107, 107, 134, 185, 200, 200, 236], "ζ = 9/8*": [17, 17, 46, 46, 77, 103, 103, 120, 184, 200, 200, 237], "ζ = 3/2": [19, 19, 46, 46, 93, 102, 102, 106, 184, 200, 200, 237]}}, "density_of_states": {"bin_width_cm-1": 20, "percent_of_modes": [2, 15, 6, 10, 9, 9, 10, 6, 6, 13, 6, 8]}, "mean_frequency_cm-1": 121, "mean_frequency_by_element_cm-1": {"Ag": 63, "Mn": 167, "Se": 128}, "debye_temperature_of_the_mean_frequency_K": 233, "widest_gap_cm-1": 16, "branch_groups": [{"branches": 8, "range_cm-1": [0, 157], "kinetic_energy_percent": {"Se": 55, "Ag": 34, "Mn": 11}}, {"branches": 3, "range_cm-1": [165, 208], "kinetic_energy_percent": {"Mn": 53, "Se": 38}}, {"branches": 1, "range_cm-1": [224, 237], "kinetic_energy_percent": {"Mn": 50, "Se": 46}}], "zero_point_energy_meV_per_atom": 22.6, "vibrational_free_energy_meV_per_atom": {"50 K": 21, "100 K": 13, "200 K": -16, "298 K": -57, "600 K": -224, "1000 K": -507}, "vibrational_entropy_J_per_K_mol_atoms": {"50 K": 9.4, "100 K": 20.0, "200 K": 34.7, "298 K": 44.1, "600 K": 61.3, "1000 K": 73.9}, "isochoric_heat_capacity_J_per_K_mol_atoms": {"50 K": 11.5, "100 K": 18.9, "200 K": 23.0, "298 K": 24.1, "600 K": 24.7, "1000 K": 24.9}, "isochoric_specific_heat_at_298_K_J_per_g_K": 0.3, "mean_on_site_force_constant_N_per_m": {"Ag": 43, "Mn": 101, "Se": 90}, "rms_displacement_along_one_axis_at_298_K_Å": null, "rms_displacement_along_one_axis_at_0_K_Å": null, "rms_displacement_by_axis_at_298_K_Å": null}, "structure": {"cell": {"a": 3.787, "c": 21.099}, "sites": [["Ag", "3a", 0, 0, 0], ["Mn", "3a", 0, 0, 0.1501], ["Se", "3a", 0, 0, 0.4128], ["Se", "3a", 0, 0, 0.8803]], "relaxed_in": "r²SCAN", "starting_structure": "a calculated one from the Alexandria database"}, "ground_state": {"method": "r²SCAN", "program": "dft", "energy_above_hull_meV_per_atom": 30, "magnetic_order": "ferromagnetic"}, "notes_on_the_results": {"notes": ["No mode is imaginary at the wavevectors that were calculated. Between them the interpolation dips to 6i cm⁻¹ in a few modes, which is probably its own error.", "The zone's boundary is listed only where a wave doubles the cell. The softest mode there has 59% of its kinetic energy on Ag, 31% on Se and 10% on Mn, and moves the atoms mostly perpendicular to c. Ag moves furthest.", "The displacements are unsettled and may be far off, and the sums at 50 to 200 K are less sure than the rest, since they rest on the longest waves, which the interpolation makes too soft.", "The forces are those of its calculated ferromagnetic order at 0 K.", "The dispersion's lines are in the reciprocal axes of the conventional cell, and run from Γ up to the wave that doubles the primitive cell. A point with * is interpolated, which is least sure for the lowest branches, and can make a real mode imaginary. On a superlattice under 10 Å across, a low mode with * can be off by half or more, as one was in our test of HfVGe. Here the interpolation may well make the lowest modes too soft.", "The remaining notes are on the crystal's structure and ground state.", "The Mn ions lie on a symmetry axis and, by a rough count from the net moment, may have their d level partly filled, and no run started from a Jahn–Teller distortion that alternates from ion to ion. So r²SCAN could have missed a gap that needs such a distortion, or an order of the orbitals or charges."]}, "run_times": {"this_property": ["r²SCAN single point, 42 runs (spin-polarised): from 74 s (4 atoms, 1,944 k-points) to 7.0 min (8 atoms, 2,000 k-points) on 16 vCPUs (Intel Xeon), summing to 1.9 h.", "phonopy, phonon spectrum and thermal properties from given force constants (4 atoms): 1 s on 4 vCPUs (Intel Xeon).", "phonopy, phonon density of states from given force constants (4 atoms): 1 s on 4 vCPUs (Intel Xeon).", "phonopy, phonon dispersion from given force constants (4 atoms): 1 s on 4 vCPUs (Intel Xeon).", "Together these used 31 vCPU-hours."]}}